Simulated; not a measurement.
{"formula": "NbVGa", "space_group": "Imma", "property": "Bader charges", "method": {"name": "r²SCAN, with Bader's analysis of the density", "program": "our DFT code", "known_error": "In our tests on over 100 crystals, our DFT code's and VASP's mean charges of an element differed by 0.01 e in the median, and by about 0.3 e at most, in perchlorates, where our DFT code's match a calculation with all the electrons."}, "notes": ["A Bader charge is not an oxidation state: in a salt it's usually smaller, and in an alloy it also counts how the atoms share the space.", "Our own script averages the atoms' charges, and gives any maximum of the density on a bond between two like atoms of a non-metal or metalloid to those atoms.", "Electrons between the atoms, as in an electride, count as an atom's unless the density has a maximum there."], "caution": "The crystal's structure or ground state is in some doubt; see the notes after the results.", "structure": {"cell": {"a": 4.909, "b": 5.134, "c": 7.293}, "sites": [["Nb", "4e", 0, 0.25, 0.6271], ["V", "4c", 0.25, 0.25, 0.25], ["Ga", "4a", 0, 0, 0]], "relaxed_in": "r²SCAN", "starting_structure": "a calculated one from the Alexandria database"}, "values": {"mean_charges_e": {"Nb": 0.52, "V": 0.33, "Ga": -0.85}, "mean_basin_volumes_Å3": {"Nb": 17.2, "V": 12.5, "Ga": 16.3}}, "ground_state": {"method": "r²SCAN", "program": "our DFT code", "energy_above_hull_meV_per_atom": 73, "magnetic_order": "antiferromagnetic"}, "notes_on_the_results": {"notes": ["The remaining notes are on the crystal's structure and ground state.", "DFT often gives a metal weak moments that the real one lacks, so this one's may not be real."]}, "run_times": {"this_property": ["Our DFT code, r²SCAN single point with Bader charges (12 atoms, 500 k-points, spin-polarised): 34 s on 16 vCPUs (AMD EPYC)."]}}